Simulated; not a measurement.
{"formula": "Ni(O2)2(SO4)2", "space_group": "P-1", "property": "electric field gradients and quadrupole couplings", "method": {"name": "r²SCAN+rVV10", "program": "our DFT code", "known_error": "In our tests on 74 crystals, none a known magnet or with a U, 83 quadrupole couplings lay typically 10% from the measured ones, but small ones can be far off, and in four salts with nearly degenerate d orbitals Fe's Mössbauer splittings were mostly 1.6 to 3 times too large."}, "notes": ["The gradients are for atoms at rest. Vzz is the tensor's principal value of largest size. A coupling is the size of eQVzz/h, for the isotope's tabulated quadrupole moment Q (Stone, IAEA, INDC(NDS)-0833, 2021). A site's number counts its element's sites in the structure's order.", "The gradient at Ni is less sure than the known error says. In our repeats of gradients over 0.3 × 10²¹ V/m² that passed our other checks, our DFT code's and VASP's sizes differed by over a quarter at 17 of 48 sites of Ni and 12 of 44 of Ir, against 4% of all others.", "The gradients are those of the magnetic state, whose order, uneven filling of the orbitals or slight distortion can give a site a gradient or an asymmetry that the structure's symmetry forbids. Where it makes a site's atoms differ, the largest is given. An NQR line leaves out the hyperfine field of that order, which would split it.", "The remaining notes are on the crystal's structure and ground state.", "r²SCAN+rVV10 can give a metal moments that are too large, or that the real one lacks, and can choose the wrong order."], "caution": "Some of these results are doubtful; see the notes after them.", "values": {"sites": {"Ni": {"Vzz_1e21_V_per_m2": -3.89, "asymmetry": 0.84, "isotope": "61Ni", "quadrupole_coupling_size_MHz": 15.2, "highest_NQR_line_MHz": 8.45}, "S": {"Vzz_1e21_V_per_m2": -4.7, "asymmetry": 0.13, "isotope": "33S", "quadrupole_coupling_size_MHz": 7.89, "highest_NQR_line_MHz": 3.96}, "O1": {"Vzz_1e21_V_per_m2": 10.7, "asymmetry": 0.03, "Vzz_axis": "towards a neighbouring S", "isotope": "17O", "quadrupole_coupling_size_MHz": 6.62, "highest_NQR_line_MHz": 1.99}, "O2": {"Vzz_1e21_V_per_m2": -14.5, "asymmetry": 0.64, "Vzz_axis": "at 90° to its shortest bond (to S)", "isotope": "17O", "quadrupole_coupling_size_MHz": 8.98, "highest_NQR_line_MHz": 2.52}, "O3": {"Vzz_1e21_V_per_m2": -14.5, "asymmetry": 0.64, "Vzz_axis": "at 90° to its shortest bond (to S)", "isotope": "17O", "quadrupole_coupling_size_MHz": 8.96, "highest_NQR_line_MHz": 2.52}, "O4": {"Vzz_1e21_V_per_m2": 14.5, "asymmetry": 0.51, "Vzz_axis": "at 17° to its shortest bond (to S)", "isotope": "17O", "quadrupole_coupling_size_MHz": 8.98, "highest_NQR_line_MHz": 2.58}, "O5": {"Vzz_1e21_V_per_m2": 13.7, "asymmetry": 0.03, "Vzz_axis": "towards a neighbouring O", "isotope": "17O", "quadrupole_coupling_size_MHz": 8.45, "highest_NQR_line_MHz": 2.53}, "O6": {"Vzz_1e21_V_per_m2": 13.7, "asymmetry": 0.06, "Vzz_axis": "towards a neighbouring O", "isotope": "17O", "quadrupole_coupling_size_MHz": 8.47, "highest_NQR_line_MHz": 2.54}}}, "structure": {"cell": {"a": 4.406, "b": 5.669, "c": 7.889, "alpha": 92.15, "beta": 95.23, "gamma": 96.98}, "sites": [["Ni", "1a", 0, 0, 0], ["S", "2i", 0.6079, 0.2403, 0.8684], ["O", "2i", 0.3302, 0.5635, 0.2355], ["O", "2i", 0.2115, 0.7387, 0.9565], ["O", "2i", 0.2875, 0.9918, 0.1931], ["O", "2i", 0.27, 0.2098, 0.8852], ["O", "2i", 0.117, 0.7685, 0.5702], ["O", "2i", 0.1305, 0.26, 0.5097]], "relaxed_in": "r²SCAN+rVV10", "starting_structure": "a calculated one from the Alexandria database"}, "ground_state": {"method": "r²SCAN+rVV10", "program": "our DFT code", "energy_above_hull_meV_per_atom": 80, "magnetic_order": "antiferromagnetic"}, "notes_on_the_results": {"notes": ["At Ni and S, a coarser mesh of k-points may change the gradient by up to a quarter, or by 0.04 × 10²¹ V/m² where it is small.", "Where the asymmetry is near 1, Vzz's sign and axis say little.", "The remaining notes are on the crystal's structure and ground state.", "The crystal's relaxation moved far from the starting structure.", "The crystal's O₂ or O₃ groups have unpaired electrons, which r²SCAN+rVV10 spreads into a band. The superoxides of K, Rb and Cs are really insulators (Kováčik et al., 2012, arXiv:1206.1423), and this crystal may well be one too."]}, "run_times": {"this_property": ["Our DFT code, r²SCAN+rVV10 single point with electric field gradients, 2 runs (30 atoms, spin-polarised): 3.2 min (160 k-points) and 5.2 min (324 k-points) on 16 vCPUs (AMD EPYC).", "Our DFT code, r²SCAN+rVV10 single point (30 atoms, 252 k-points, spin-polarised): 4.8 min on 16 vCPUs (AMD EPYC).", "Together these used 3.5 vCPU-hours."]}}